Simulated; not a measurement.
{"formula": "Rb5SbO5", "space_group": "C2", "property": "Bader charges", "method": {"name": "r²SCAN, with Bader's analysis of the density", "program": "our DFT code", "known_error": "In our tests on over 100 crystals, our DFT code's and VASP's mean charges of an element differed by 0.01 e in the median, and by about 0.3 e at most, in perchlorates, where our DFT code's match a calculation with all the electrons."}, "notes": ["A Bader charge is not an oxidation state: in a salt it's usually smaller, and in an alloy it also counts how the atoms share the space.", "Our own script averages the atoms' charges, and gives any maximum of the density on a bond between two like atoms of a non-metal or metalloid to those atoms.", "The values leave out spin–orbit coupling.", "The remaining notes are on the crystal's structure and ground state.", "The gap in r²SCAN is typically 20 to 30% too narrow, by our tests."], "caution": "The crystal's structure or ground state is in some doubt; see the notes after the results.", "values": {"mean_charges_e": {"Rb": 0.82, "Sb": 2.78, "O": -1.37}, "mean_basin_volumes_Å3": {"Rb": 26.4, "Sb": 12.2, "O": 17.9}}, "structure": {"cell": {"a": 11.802, "b": 5.932, "c": 7.21, "beta": 110.4}, "sites": [["Rb", "2a", 0, 0, 0], ["Rb", "4c", 0.161, 0.4294, 0.3258], ["Rb", "4c", 0.194, 0.4113, 0.8076], ["Sb", "2b", 0, 0.9385, 0.5], ["O", "2b", 0, 0.2632, 0.5], ["O", "4c", 0.1253, 0.8862, 0.3772], ["O", "4c", 0.1264, 0.8669, 0.7634]], "relaxed_in": "r²SCAN", "starting_structure": "a calculated one from the Open Quantum Materials Database"}, "ground_state": {"method": "r²SCAN", "program": "our DFT code", "energy_above_hull_meV_per_atom": 56, "magnetic_order": "none"}, "notes_on_the_results": {"notes": ["The remaining notes are on the crystal's structure and ground state.", "The crystal lies 56 meV per atom above another structure of this formula, one built by analogy with a form of Na₅TaO₅, in space group C2/c."]}, "run_times": {"this_property": ["Our DFT code, r²SCAN single point with Bader charges (11 atoms, 200 k-points): 43 s on 4 vCPUs (Intel Xeon)."]}}